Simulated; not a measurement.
{"formula": "NaCu3TiS4", "space_group": "P-43m", "property": "electric field gradients and quadrupole couplings", "method": {"name": "r²SCAN", "program": "dft", "known_error": "In our tests on 74 crystals, 83 quadrupole couplings of various elements lay typically 10% from the measured ones, and within 25% four times in five, though small ones can be far off."}, "notes": ["The gradients are for atoms at rest. Vzz is the tensor's principal value of largest size. A coupling is the size of eQVzz/h, for the isotope's tabulated quadrupole moment Q (Stone, IAEA, INDC(NDS)-0833, 2021).", "The remaining notes are on the crystal's structure and ground state.", "r²SCAN puts Cu's and Ag's filled d levels too high, so such a compound's gap is typically 0.6 to 1.1 eV too narrow, and can close."], "values": {"sites": {"Na": {"Vzz_1e21_V_per_m2": 0.0}, "Cu": {"Vzz_1e21_V_per_m2": -1.32, "asymmetry": 0.0, "Vzz_axis": "along ⟨100⟩", "isotope": "63Cu", "quadrupole_coupling_size_MHz": 7.04, "highest_NQR_line_MHz": 3.52}, "Ti": {"Vzz_1e21_V_per_m2": 0.0}, "S": {"Vzz_1e21_V_per_m2": -5.24, "asymmetry": 0.0, "isotope": "33S", "quadrupole_coupling_size_MHz": 8.8, "highest_NQR_line_MHz": 4.4}}}, "structure": {"cell": {"a": 5.614}, "sites": [["Na", "1a", 0, 0, 0], ["Cu", "3c", 0, 0.5, 0.5], ["Ti", "1b", 0.5, 0.5, 0.5], ["S", "4e", 0.2688, 0.2688, 0.2688]], "relaxed_in": "r²SCAN", "starting_structure": "a calculated one, made by putting other elements into a structure from the Materials Project or the Crystallography Open Database and relaxing it with the learned potential PET-OMat"}, "ground_state": {"method": "r²SCAN", "program": "dft", "energy_above_hull_meV_per_atom": 0, "magnetic_order": "none"}, "notes_on_the_results": {"notes": ["Among the atoms of Cu, Vzz lies along 3 different directions.", "By Löwdin's projections, Cu's d orbitals hold 9.78 electrons, and dxy + dx²−y² − (dxz + dyz)/2 − dz² is +0.03, with z along the axis of Vzz. These counts move charge from anions to cations, so they compare only between sites with like neighbours, and to about 0.03 electron. A positive imbalance makes Vzz more positive, but uneven p orbitals, which aren't counted, often outweigh it."]}, "run_times": {"this_property": ["r²SCAN single point with electric field gradients (9 atoms, 256 k-points): 8 s on 4 vCPUs (AMD EPYC).", "r²SCAN single point (9 atoms, 256 k-points): 13 s on 4 vCPUs (Intel Xeon).", "Together these used 84 vCPU-seconds."]}}